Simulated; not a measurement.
{"formula": "Ba2RuIr3O12", "space_group": "Cm", "property": "Mössbauer parameters", "of": {"nucleus": "99Ru"}, "method": {"name": "r²SCAN", "program": "dft", "known_error": "In our tests its isomer shifts missed 11 measured ones by 0.06 mm/s on average, of a range of 1.9."}, "notes": ["The parameters are for atoms at rest. Velocities are for the γ ray of 89.4 keV. The coupling is eQVzz, for the excited level's tabulated quadrupole moment Q of +231 mb (Stone, IAEA, INDC(NDS)-0833, 2021).", "The hyperfine field rests on the calculated magnetic order, leaves out its orbital and dipolar parts, which can be as large, and isn't given as a value. In our tests on two oxides, with parallel spins, it was 0.9 and 2.9 times the measured one.", "The isomer shift is against Ru metal, from the density at the nucleus by a straight line that is fitted to the measured shifts of 11 sites. Four of those are complex ions, which we calculated in salts of our own choice. We haven't compared this nucleus's calculated couplings with measured ones.", "Spin–orbit coupling is left out, which can move the gradients at and beside Ir. In our tests it moved some heavy elements' by next to nothing, and Bi's in Bi₂Se₃ by over half.", "The gradients are those of the magnetic state, whose order, uneven filling of the orbitals or slight distortion can give a site a gradient or an asymmetry that the structure's symmetry forbids.", "The gradient at Ru depends on how its open d shell is filled, which spin–orbit coupling, left out here, can change. In our tests on four salts of Fe with nearly degenerate d orbitals, the splittings were mostly 1.6 to 3 times too large.", "The remaining notes are on the crystal's structure and ground state.", "Without a U, r²SCAN can turn an insulating oxide or halide with moments into a metal.", "The magnetic orders were compared without spin–orbit coupling, which is strong on Ru and Ir, and can change which is lowest.", "r²SCAN can give a metal moments that are too large, or that the real one lacks, and can choose the wrong order."], "caution": "The crystal's structure or ground state is in some doubt; see the notes after the results.", "values": {"sites": {"Ru": {"isomer_shift_mm_per_s": 0.09, "quadrupole_coupling_mm_per_s": 0.18, "Vzz_1e21_V_per_m2": 2.32, "asymmetry": 0.05, "Vzz_axis": "towards a neighbouring O", "contact_hyperfine_field_T": null}}}, "structure": {"cell": {"a": 12.342, "b": 7.058, "c": 7.116, "beta": 125.01}, "sites": [["Ba", "2a", 0, 0, 0], ["Ba", "2a", 0.246, 0, 0.7615], ["Ru", "2a", 0.579, 0, 0.7693], ["Ir", "2a", 0.5805, 0, 0.2739], ["Ir", "4b", 0.3298, 0.2529, 0.2772], ["O", "2a", 0.2548, 0, 0.1774], ["O", "2a", 0.5045, 0, 0.9489], ["O", "2a", 0.6469, 0, 0.5878], ["O", "2a", 0.9039, 0, 0.3703], ["O", "4b", 0.197, 0.285, 0.3395], ["O", "4b", 0.2051, 0.3046, 0.9529], ["O", "4b", 0.4493, 0.2043, 0.182], ["O", "4b", 0.4555, 0.1966, 0.596]], "relaxed_in": "r²SCAN", "starting_structure": "a calculated one from the Alexandria database"}, "ground_state": {"method": "r²SCAN", "program": "dft", "energy_above_hull_meV_per_atom": 54, "magnetic_order": "antiferromagnetic"}, "notes_on_the_results": {"notes": ["At Ru the calculation gives a contact hyperfine field of size 37.5 T.", "By Löwdin's projections, Ru's d orbitals hold 5.97 electrons, and dxy + dx²−y² − (dxz + dyz)/2 − dz² is +0.01, with z along the axis of Vzz. These counts move charge from anions to cations, so they compare only between sites with like neighbours, and to about 0.03 electron. A positive imbalance makes Vzz more positive, but uneven p orbitals, which aren't counted, often outweigh it.", "The remaining notes are on the crystal's structure and ground state.", "The crystal's relaxation began in space group R-3m with 18 atoms in the primitive cell, and didn't keep that symmetry.", "Against the structure on which the magnetic orders were first compared, the lowest one's relaxation strains the crystal by up to 1.4% and shifts atoms by up to 0.73 Å.", "Spin–orbit coupling takes the ground state's density of states at the Fermi level from 0.25 to 0.34 per eV per atom."]}, "run_times": {"this_property": ["r²SCAN single point with electric field gradients, 2 runs (36 atoms, spin-polarised): 3.6 min (240 k-points) and 3.6 min (108 k-points) on 16 vCPUs.", "r²SCAN single point (36 atoms, 256 k-points, spin-polarised): 7.4 min on 16 vCPUs (Intel Xeon).", "Together these used 3.9 vCPU-hours."]}}